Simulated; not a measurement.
{"formula": "Na3UTe4", "space_group": "P2/c", "property": "relaxed structure and formation energy", "method": {"name": "r²SCAN+rVV10", "program": "dft", "known_error": "On compounds of Pa to Cm in our tests, with or without rVV10, it missed over 50 measured formation enthalpies by 0.07 to 0.08 eV per atom and 147 volumes by 2.2% on average. Its competing phases and elements may have used any of our builds. Put on one zero, their energies agreed within 0.13 meV per atom in nine of ten, but about one magnetic run in fifty ended in another state."}, "notes": ["A learned potential took the relaxation's first steps, and DFT finished it. No distortion of lower symmetry was looked for, except any that an order of spins or orbitals brings, so the crystal may be unstable against one.", "The values with spin–orbit coupling rest on a further run, with no atom moved and the spins started along c. All the others leave it out. With Pa to Cm we haven't tested the coupling's effect on the formation energy against measurement, and it can differ much between functionals and between programs.", "The hull is built from a list of measured and predicted phases of these elements, in the same method. Most of those were relaxed by a learned potential and then loosely by DFT, which in a few left the potential's cell as it was.", "In our tests the cohesive energies of Th to Cm missed by up to 1 eV per atom.", "A label such as Na1 counts that element's sites, in the structure's order.", "The formation energy is relative to bcc Na, α-U and trigonal Te.", "Our list of phases has no other structure of this formula, so none was compared.", "A partly filled 5f shell has several states in r²SCAN, and a calculation can end in one that is up to 0.1 eV per atom above the lowest, with another gap and another ranking of the magnetic orders.", "The moments on uranium are the spins alone, without the orbital moment, which opposes the spin and is usually as large or larger. The real moments on uranium, and their order, may be quite different, or they may vanish.", "Uranium has no stable isotope, so this crystal is radioactive.", "Its gap is called direct or indirect in the zone of the magnetic cell, which is twice as large as the crystal's primitive cell and folds its bands.", "With moments on an open 5f shell, the gap in r²SCAN+rVV10 was typically one to two thirds of HSE06's in our tests, both without spin–orbit coupling, which may narrow them.", "r²SCAN+rVV10 can choose the wrong magnetic order, or give one to a crystal that really has none."], "caution": "Some of these results are doubtful; see the notes after them.", "structure": {"cell": {"a": 7.761, "b": 9.014, "c": 7.684, "beta": 109.97}, "sites": [["Na", "2e", 0, 0.1135, 0.25], ["Na", "2e", 0, 0.6298, 0.25], ["Na", "2f", 0.5, 0.8807, 0.25], ["U", "2f", 0.5, 0.3648, 0.25], ["Te", "4g", 0.2569, 0.1405, 0.0168], ["Te", "4g", 0.273, 0.3895, 0.4988]], "relaxed_in": "r²SCAN+rVV10", "before_relaxation": {"source": "a calculated one from the Alexandria database", "space_group": "P2/c", "cell": {"a": 7.898, "b": 9.148, "c": 7.732, "beta": 109.91}, "sites": [["Na", "2e", 0, 0.1109, 0.25], ["Na", "2e", 0, 0.6288, 0.25], ["Na", "2f", 0.5, 0.8821, 0.25], ["U", "2f", 0.5, 0.3656, 0.25], ["Te", "4g", 0.2584, 0.1439, 0.0194], ["Te", "4g", 0.2785, 0.3915, 0.4991]]}}, "values": {"formation_energy_eV_per_atom": -1.034, "energy_above_hull_meV_per_atom": 21, "cohesive_energy_eV_per_atom": 3.46, "band_gap_eV": 0.73, "gap_is_direct": true, "least_direct_gap_eV": 0.73, "density_g_per_cm3": 5.37, "volume_Å3_per_atom": 31.57, "magnetic_order": "antiferromagnetic", "kind_of_order_is_decided_in_this_method": true, "net_moment_μB_per_formula_unit": 0.0, "formation_energy_with_spin_orbit_eV_per_atom": -1.048, "band_gap_with_spin_orbit_eV": 0.65, "dimensions_of_bonding": 3, "is_polar": false, "nearest_neighbours_Å": {"U–Te": 2.92, "Na–Te": 3.11}, "neighbours": {"Na1": "6 Te (2 at 3.11, 2 at 3.26 and 2 at 3.40 Å) [NaTe₆ octahedron, angles 82 to 94°]", "Na2": "6 Te (2 at 3.11, 2 at 3.17 and 2 at 3.32 Å) [NaTe₆ octahedron, angles 84 to 97°]", "Na3": "6 Te (2 at 3.15 and 4 at 3.23 Å) [NaTe₆ octahedron, angles 82 to 97°]", "U": "6 Te (2 at 2.92, 2 at 3.02 and 2 at 3.07 Å) [UTe₆ octahedron, angles 83 to 93°]", "Te1": "1 U at 2.92 Å and 5 Na at 3.11 to 3.26 Å", "Te2": "2 U at 3.02 and 3.07 Å and 4 Na at 3.17 to 3.40 Å"}, "lowest_mixture_of_other_formulas": [{"formula": "Na2UTe3", "space_group": "C2/m", "share_of_atoms": 0.75, "formation_energy_eV_per_atom": -1.124, "structure_is_by_analogy": true}, {"formula": "Na2Te", "space_group": "Fm-3m", "share_of_atoms": 0.15, "formation_energy_eV_per_atom": -1.104, "structure_is_from": "the Materials Project"}, {"formula": "NaTe3", "space_group": "P-3c1", "share_of_atoms": 0.1, "formation_energy_eV_per_atom": -0.471, "structure_is_from": "the Materials Project"}], "energy_above_that_mixture_meV_per_atom": 21}, "notes_on_the_results": {"notes": ["Through its 6 Te, Na1 shares edges with 10 Na and 2 U, and corners with 2 Na (Na–Te–Na 171°) and 4 U. Through its 6 Te, Na2 shares edges with 8 Na and 4 U, and corners with 4 Na (Na–Te–Na 172 to 173°) and 2 U. Through its 6 Te, Na3 shares edges with 8 Na and 4 U, and corners with 6 Na (Na–Te–Na 171 to 173°). Through its 6 Te, U shares edges with 10 Na and 2 U, and corners with 6 Na.", "The relaxed crystal is itself among the listed phases, one from Alexandria.", "Spin–orbit coupling changes the gap by at most a third, and on average narrows the direct gaps by under a third of the least one, so the bands are taken not to be inverted by it. Its band edges weren't searched for again with spin–orbit coupling, so its gap with that may be too wide."]}, "run_times": {"relaxation_and_ground_state": ["The learned potential PET-OMat, first guess at the structure, which DFT may not use (16 atoms): 9 s on 4 vCPUs (AMD EPYC).", "r²SCAN+rVV10 single point, 2 runs (16 atoms): 25 s (40 k-points, light settings) and 56 s (20 k-points, spin-polarised) on 4 vCPUs (Intel Xeon).", "r²SCAN+rVV10 single point, 15 runs (spin-polarised): from 12 s (16 atoms, 40 k-points, light settings) to 42 s (32 atoms, 45 k-points) on 16 vCPUs, summing to 5.2 min.", "r²SCAN+rVV10 relaxation, 2 runs (16 atoms, spin-polarised): 2.6 min (72 k-points, 2 steps) and 4.2 min (40 k-points, 8 steps) on 16 vCPUs (Intel Xeon).", "r²SCAN+rVV10 single point with band energies, 4 runs (32 atoms, spin-polarised): from 37 s (18 k-points, bands at 13 k-points) to 2.1 min (45 k-points, bands at 71 k-points) on 16 vCPUs (Intel Xeon), summing to 4.8 min.", "r²SCAN+rVV10+SOC single point with band energies (32 atoms, 18 k-points, bands at 13 k-points): 2.3 min on 16 vCPUs (Intel Xeon).", "Together these used 5.2 vCPU-hours."]}}